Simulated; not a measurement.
{"formula": "Ca2MnTiO6", "space_group": "P2_1/c", "property": "lattice thermal conductivity", "of": {"temperature_K": 300}, "method": {"name": "the phonons' Boltzmann equation with three-phonon, four-phonon and isotope scattering but none by spins, and wave-like tunnelling between branches, on forces from r²SCAN+U", "program": "The DFT code, phono3py 4.13 and FourPhonon 1.3, with our own scripts for the force constants", "known_error": "In our test of r²SCAN near 300 K on 44 crystals that are bonded in three dimensions, it lay typically 13% above single crystals' measured values and 50% above polycrystals', and one in ten was off by a factor of 2. None of those was a metal or a magnet, or held hydrogen."}, "notes": ["The crystal is taken as perfectly ordered, and any mixing of its elements on one kind of site, as in a solid solution, would usually lower the conductivity, and greatly if their masses differ widely.", "The conductivity is a mean over directions, for the perfect lattice as it is at 0 K, whether or not that survives to this temperature.", "The force constants were fitted to the forces in 70 randomly displaced supercells, with Born charges found by perturbation theory with PBEsol+U, on the crystal as relaxed in that, with a U of 3.9 eV on Mn.", "The forces are those of the antiferromagnetic state that was calculated, at 0 K. Heat that the spins carry is left out, and so is their scattering of phonons. That scattering would lower the lattice's part, above all where the spins are disordered. In our test at 300 K, MnF₂, MnO and MnTe, and NiO and Fe₂O₃ with a U, came out at 0.7 to 1.4 times their measured conductivities, but Cr₂O₃ at 3.4 times.", "The strongest bonds set the cubic forces' share, which says little of a loosely held atom.", "The carriers' medians are weighted by the heat that each mode carries, and that of the free path needn't be the product of the other two. These medians follow whichever modes still carry the heat, so more scattering can raise them.", "Branches are counted from the lowest at each wavevector.", "The phonons' mesh has 405 wavevectors, and a listed mode's share of the heat is that of all its equivalent wavevectors together. The modes nearest Γ also stand for the longer waves that the mesh misses, so their shares, and those of the lowest frequencies, depend on the mesh.", "Tunnelling between branches is in the conductivity, and is left out of the shares of the heat and of the medians.", "An element's sites are numbered in the order in which the structure lists them.", "The heat capacity and the diffusivity too are the vibrations' alone.", "Wavevectors q are in the reciprocal axes of the conventional cell.", "The remaining notes are on the crystal's structure and ground state.", "In our tests on oxides, the gap in r²SCAN with a U missed measured ones by 0.5 eV on average, and was about as often too wide as too narrow.", "r²SCAN+U can choose the wrong magnetic order, or give one to a crystal that really has none."], "caution": "The crystal's structure or ground state is in some doubt; see the notes after the results.", "structure": {"cell": {"a": 5.31, "b": 5.363, "c": 9.209, "beta": 125.12}, "sites": [["Ca", "4e", 0.2421, 0.0378, 0.7495], ["Mn", "2a", 0, 0, 0], ["Ti", "2d", 0.5, 0, 0.5], ["O", "4e", 0.1715, 0.2159, 0.4635], ["O", "4e", 0.2472, 0.7094, 0.4631], ["O", "4e", 0.3167, 0.0146, 0.2464]], "relaxed_in": "r²SCAN+U (U = 1.7 eV on Mn and 1.4 eV on Ti)", "starting_structure": "a calculated one from the Materials Project"}, "values": {"conductivity_W_per_m_K": 7.0, "conductivity_by_axis_W_per_m_K": {"a": 6.9, "b": 6.8, "c": 7.2}, "principal_conductivities_W_per_m_K": [6.8, 6.9, 7.5], "isotopically_pure_conductivity_W_per_m_K": 7.1, "conductivity_in_100_nm_grains_W_per_m_K": 5.1, "conductivity_by_axis_within_one_100_nm_grain_W_per_m_K": {"a": 5.0, "b": 5.0, "c": 5.2}, "frequency_below_which_heat_is_carried_in_100_nm_grains_cm-1": {"50%": 115, "90%": 348}, "percent_of_heat_by_the_lowest_three_branches_in_100_nm_grains": 58, "lattice_thermal_diffusivity_mm2_per_s": 2.4, "isochoric_heat_capacity_MJ_per_m3_K": 2.97, "heat_carriers": {"median_free_path_nm": 30, "median_speed_km_per_s": 4.4, "median_lifetime_ps": 7.1, "percent_of_heat_capacity_that_carries_half_the_heat": 0.57}, "frequency_below_which_heat_is_carried_cm-1": {"50%": 94, "90%": 300}, "percent_of_heat_by_frequency_cm-1": {"0 to 50": 14, "50 to 100": 41, "100 to 150": 18, "150 to 200": 5, "200 to 250": 7, "250 to 300": 4, "300 to 350": 3, "350 to 400": 2, "over 400": 5}, "percent_of_heat_by_branch": {"1": 22, "2": 23, "3": 25, "4": 2, "5": 2, "6": 1, "7 to 60": 26}, "modes_that_carry_the_most_heat": [{"branch": 3, "at": "q = (1/9, 0, 0)", "equivalent_wavevectors": 2, "frequency_cm-1": 76, "speed_km_per_s": 8.6, "lifetime_ps": 18, "percent_of_heat": 4.0}, {"branch": 3, "at": "q = (1/9, 0, −1/5)", "equivalent_wavevectors": 2, "frequency_cm-1": 71, "speed_km_per_s": 8.6, "lifetime_ps": 18, "percent_of_heat": 3.9}, {"branch": 3, "at": "q = (0, 1/9, 1/5)", "equivalent_wavevectors": 4, "frequency_cm-1": 100, "speed_km_per_s": 8.5, "lifetime_ps": 9.7, "percent_of_heat": 3.4}, {"branch": 3, "at": "q = (0, 1/9, 0)", "equivalent_wavevectors": 2, "frequency_cm-1": 59, "speed_km_per_s": 8.2, "lifetime_ps": 18, "percent_of_heat": 3.0}, {"branch": 3, "at": "q = (1/9, 1/9, −1/5)", "equivalent_wavevectors": 4, "frequency_cm-1": 94, "speed_km_per_s": 8.3, "lifetime_ps": 8.2, "percent_of_heat": 2.6}, {"branch": 3, "at": "q = (1/9, 1/9, 0)", "equivalent_wavevectors": 4, "frequency_cm-1": 96, "speed_km_per_s": 8.2, "lifetime_ps": 7.8, "percent_of_heat": 2.5}, {"branch": 1, "at": "q = (1/9, 1/9, 0)", "equivalent_wavevectors": 4, "frequency_cm-1": 50, "speed_km_per_s": 4.4, "lifetime_ps": 24, "percent_of_heat": 2.3}, {"branch": 1, "at": "q = (1/9, 1/9, −1/5)", "equivalent_wavevectors": 4, "frequency_cm-1": 49, "speed_km_per_s": 4.5, "lifetime_ps": 24, "percent_of_heat": 2.2}], "heat_capacity_weighted_anharmonic_linewidth_percent_of_frequency": 2.0, "cubic_forces_at_classical_thermal_displacements_percent_of_harmonic": 14, "four_phonon_percent_of_heat_carrying_phonons_scattering": 8, "tunnelling_percent_of_conductivity": 13}, "ground_state": {"method": "r²SCAN+U", "program": "dft", "energy_above_hull_meV_per_atom": 0, "magnetic_order": "antiferromagnetic"}, "notes_on_the_results": {"notes": ["The direction of the lowest principal value lies along b.", "The conductivity would be 8% higher without four-phonon scattering, and unchanged in the relaxation-time approximation.", "Our own correction for the longest sound waves, which phono3py's mesh samples poorly, gives 15% of the conductivity.", "The grains' walls are taken to scatter every phonon. The conductivity in grains includes 0.89 W/(m K) of tunnelling, which was calculated again with the walls' scattering added to the modes' widths. The values by axis within one grain include tunnelling.", "Tunnelling isn't calculated again for the mean values without four-phonon scattering and with one isotope of each element, but is held at 0.88 W/(m K).", "By the fitted force constants, the lowest optical mode at Γ is 142 cm⁻¹, with 51% of its kinetic energy on Ca, 23% on O (11% on O1 and 11% on O2), 14% on Ti and 12% on Mn; and the lowest mode of the waves that double the cell, at q = (0, 0, 1/2), is 101 cm⁻¹, moving the atoms mostly along a, with 32% of its kinetic energy on Ca, 29% on O (13% on O1), 21% on Ti and 18% on Mn. A mode can be low because its atoms are heavy, so these shares needn't show which atom is held most loosely.", "A separate calculation of its harmonic spectrum, by frozen waves, found no imaginary mode at its own wavevectors.", "The remaining notes are on the crystal's structure and ground state.", "In rougher runs, whose k-points may differ, another magnetic order lies only 2.5 meV per Mn above the one that is given, and has a gap in r²SCAN+U that is about 0.4 eV wider."]}, "run_times": {"this_property": ["Drawing of randomly displaced supercells: 2 s on 4 vCPUs (AMD EPYC).", "r²SCAN+U single point, 74 runs (spin-polarised): from 13 s (60 atoms, 6 k-points) to 49 s (100 atoms, 2×2×2 k-mesh) on 16 vCPUs, summing to 31 min.", "PBEsol+U single point (20 atoms, 48 k-points, spin-polarised): 5 s on 16 vCPUs (AMD EPYC).", "PBEsol+U single point (20 atoms, 200 k-points, spin-polarised): 68 s on 4 vCPUs (Intel Xeon 6975P-C).", "PBEsol+U relaxation (20 atoms, 48 k-points, spin-polarised, 5 steps): 42 s on 4 vCPUs (Intel Xeon 6975P-C).", "PBEsol+U single point with band energies, 3 runs (20 atoms, 200 k-points, spin-polarised): from 15 s (bands at 15 k-points) to 23 s (bands at 54 k-points) on 16 vCPUs (AMD EPYC), summing to 61 s.", "PBEsol+U DFPT permittivity and Born charges with their ground state (20 atoms, 72 k-points, further k-points of its own for the field's response, spin-polarised): 8 s on one H100 GPU.", "phono3py and FourPhonon, phonon Boltzmann transport with three-phonon scattering and randomly sampled four-phonon processes, after a fit of force constants to given forces (20 atoms, 405 three-phonon q-points): 5.9 min on 16 vCPUs (AMD EPYC).", "Together these used 10 vCPU-hours and 8 s of an H100."]}}